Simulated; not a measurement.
{"material": "amorphous Si₀.₉Hf₀.₁O₂ on monolayer WS₂", "family": "amorphous insulators on monolayer channels", "design": {"channel": "WS2", "host": "Si", "guest": "Hf", "share": 0.1, "nitrogen": 0}, "what": "band alignment of amorphous Si₀.₉Hf₀.₁O₂ and monolayer WS₂, as the mean of 16 stacks", "method": "A stack is periodic, with one perfect trigonal prismatic sheet of 12 formula units between the two faces of a film of the insulator. The film was melted and quenched alone by the learned potential PET-MAD, with every mass set to 25 u, and four hydrogens on each face, which extra anions balance (two H₂O in an oxide). Restraints kept it within 21 Å, the anions apart, and each hydrogen on an anion near its face. That potential, with D3's dispersion, laid the sheet on the film and set the stack's height. Then r²SCAN+rVV10 relaxed its atoms for up to about eight steps at Γ, and r²SCAN at one other k-point lined up the sheet and the film's middle by the potentials at their atoms. The insulator's edges are medians over 6 cells of the glass alone, which PET-MAD quenched and r²SCAN relaxed. They are from PBE0 with 1/ε∞ of exact exchange, in one snapshot of PET-MAD's zero-point and 300 K vibrations. The sheet is cut from the 2H crystal, as r²SCAN+rVV10 relaxes that. Its edges are the free sheet's in HSE06, each moved as spin–orbit coupling moves r²SCAN's. The code is our DFT code, but for the crystal, the spin–orbit shifts and the glass's ε∞, which are VASP's. The optical permittivity is from r²SCAN in VASP.", "check_against_measurements": {"summary": "This method failed its check, against 20 barriers for holes by photoemission on MoS₂ and WS₂ of one or more layers. A change of insulator was 1.31 eV off (root mean square), where 0.5 was allowed and predicting no change gives 1.28. The values were 1.0 eV off, and the worst, one each of TiO₂ and ZnO, 2.5 eV. Three changes of channel on silica were 0.95 eV off, against 0.57. Six conduction edges by internal photoemission were from 0.4 eV too low to 1.4 eV too high. These figures are from before hydrogen was tethered to the anions in the melt. The channel's gap, which the barrier for electrons subtracts, is unchecked, as are the density, the permittivity and the bonds.", "properties": {}}, "caveats": ["The barriers rest on the dipoles of the film's faces, which the potential and the assumed amount of hydrogen set, and the standard errors leave that out. The potential feels no long-range field, and nothing keeps a film unpolarised. So a stack's barriers are for the film's middle, between faces whose own can differ by 2 eV. An insulator that is grown on a sheet may meet it quite differently, and its screening of the sheet's gap isn't included.", "A stack has a gap if r²SCAN gives it over 0.3 eV at its one k-point. The others are averaged in, and the mean is unsound if they are the majority.", "By our own rule, a cell is partly crystallised if its cations' strongest Bragg peak is over half a perfect crystal's. Glassy ones have 0.15 to 0.4 of it, and some lie between.", "The hybrid's gaps of these glasses can miss those of real films by about 2 eV either way. Silica's is 9.9 eV against a measured 8.9 (Afanas'ev and Stesmans, 2000).", "The quick quench leaves defects in some films, such as molecules of water, or silicon with under four anions."], "against_photoemission": "This very pair wasn't compared. In the check's SiO₂ on monolayer WS₂, the barrier for holes is 0.97 eV above one group's measured value. In the check's SiO₂ on multilayer WS₂, the insulator's conduction edge over the channel's valence edge is 0.59 eV above one group's measured value, and the barrier for holes is 0.85 eV above one group's measured value. This design may miss by another amount.", "percent_of_stacks_with_a_gap": 87.5, "channel_gap_ev": 2.09, "values": {"electron_barrier_ev": 2.865, "hole_barrier_ev": 4.177, "insulator_gap_ev": 9.132, "density_g_cm3": 2.778, "optical_permittivity": 2.253}, "standard_errors_of_sampling": {"electron_barrier_ev": 0.215, "hole_barrier_ev": 0.268, "insulator_gap_ev": 0.124, "density_g_cm3": 0.078, "optical_permittivity": 0.043}, "standard_deviation_between_stacks_ev": 0.812, "with_the_glass_edges_from": {"r2scan": {"electron_barrier_ev": 1.941, "hole_barrier_ev": 1.898}, "hse06": {"electron_barrier_ev": 2.242, "hole_barrier_ev": 2.741}, "dielectric_dependent_pbe0_at_rest": {"electron_barrier_ev": 3.248, "hole_barrier_ev": 4.407}}, "partly_crystallised_but_counted_with_the_rest": {"stacks": "0 of 16", "cells_of_the_glass": "0 of 6"}, "estimate_for_four_sheets": {"how": "No such stack was calculated. Four free sheets' edges are placed by the potentials at their outermost sheet's atoms, in the monolayer's line-up. They are from a 6×6 k-mesh, which can widen the gap by about 0.1 eV.", "electron_barrier_ev": 2.9, "hole_barrier_ev": 4.558, "channel_gap_ev": 1.674}, "definitions": "The barrier for holes is the channel's valence edge less the insulator's, and that for electrons is the insulator's conduction edge less the channel's. By our own rule, the glass's valence edge passes over one filled level for every 20 anions, which in oxides usually puts it 0.2 to 0.7 eV under the highest, and with nitrogen can put it further. Its conduction edge passes over up to as many empty levels that are spread over fewer than ten atoms.", "run_times": ["r²SCAN and HSE06 on the channel in our DFT code, 2 runs (3 to 12 atoms): 22 to 28 s each on 16 vCPUs (AMD EPYC, Intel Xeon).", "melt, quench and vibrations of the glass with PET-MAD, 6 runs (114 atoms): 2,569 to 2,647 s each on 4 vCPUs (AMD EPYC).", "r²SCAN relaxation of the glass in our DFT code, 6 runs (114 atoms): 123 to 323 s each on 16 vCPUs (AMD EPYC, Intel Xeon).", "levels of the glass in our DFT code, once with HSE06 and twice with dielectric-dependent PBE0, 6 runs (114 atoms): 223 to 369 s each on 16 vCPUs (AMD EPYC, Intel Xeon).", "melt and quench of the film with PET-MAD, 16 runs (135 atoms): 1,842 to 2,416 s each on 4 vCPUs (AMD EPYC).", "relaxation of the sheet on the film with PET-MAD and D3, 16 runs (171 atoms): 439 to 982 s each on 4 vCPUs (AMD EPYC).", "r²SCAN+rVV10 relaxation of the stack in our DFT code, 16 runs (171 atoms): 60 to 138 s each on 16 vCPUs (AMD EPYC, Intel Xeon)."]}